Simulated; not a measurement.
{"formula": "Ba3La2UAs6", "space_group": "C2/m", "property": "effective masses", "method": {"name": "r²SCAN+rVV10 without spin–orbit coupling or phonons, as the bare bands' conductivity masses, averaged over each edge's carriers at 300 K", "program": "The DFT code and BoltzTraP2 26.3.1"}, "notes": ["A carrier's mass is the harmonic mean over directions.", "The distance to the next band is the least at one k-point, among the states within 0.1 eV of the edge.", "A density-of-states mass gives the effective density of states at 300 K, and can lie under the conductivity mass where a band isn't parabolic.", "In reality an actinide's 5f bands are much changed by spin–orbit coupling and by correlation, which are left out, so the figures for any edge that is made of them are only a rough guide.", "Coordinates of k are in the reciprocal axes of the conventional cell."], "caution": "Some of these results are doubtful; see the notes after them.", "values": {"electron_mass_mₑ": 21, "electron_masses_by_direction_mₑ": {"along b": 18, "along a": 20, "normal to the ab plane": 28}, "electron_density_of_states_mass_mₑ": 12, "effective_density_of_conduction_states_at_300_K_per_cm3": 1.1e+21, "conduction_bottom_at": "near k = (0.65, 0, −0.31)", "distance_to_the_next_conduction_band_eV": 0.13, "hole_mass_mₑ": 1.3, "hole_masses_by_direction_mₑ": {"at 3° from a": 1.1, "at 3° from the normal to the ab plane": 1.4, "along b": 1.7}, "hole_density_of_states_mass_mₑ": 2.7, "effective_density_of_valence_states_at_300_K_per_cm3": 1.1e+20, "valence_top_at": "near k = (0.15, 1, 0.37)", "distance_to_the_next_valence_band_eV": 0.09}, "structure": {"cell": {"a": 7.632, "b": 13.202, "c": 7.884, "beta": 108.84}, "sites": [["Ba", "2a", 0, 0, 0], ["Ba", "4g", 0, 0.3286, 0], ["La", "4h", 0, 0.1659, 0.5], ["U", "2d", 0, 0.5, 0.5], ["As", "4i", 0.2658, 0, 0.7109], ["As", "8j", 0.2226, 0.3469, 0.7092]], "relaxed_in": "r²SCAN+rVV10", "starting_structure": "a calculated one from the Alexandria database"}, "ground_state": {"method": "r²SCAN+rVV10", "program": "dft", "energy_above_hull_meV_per_atom": 41, "magnetic_order": "none"}, "notes_on_the_results": {"notes": ["The conduction band comes within 0.02 eV of its bottom at a point near k = (0.15, 1, 0.37) too.", "HSE06 puts the conduction bottom at zone-boundary point k = (0, 1, 0), so the electrons' masses may differ from these.", "The remaining notes are on the crystal's structure and ground state.", "At its size, the gap in r²SCAN+rVV10 is typically 20 to 40% too narrow, by our tests, and can be under half the real one."], "on_the_method": {"known_error": "We have no test on bands as narrow as its electrons', whose masses depend strongly on the functional, and whose real carriers often hop as small polarons."}}, "run_times": {"this_property": ["r²SCAN+rVV10 single point with band energies, 6 runs (12 atoms, 63 k-points): from 7 s (bands at 10 k-points) to 76 s (bands at 320 k-points) on 16 vCPUs, summing to 3.8 min.", "r²SCAN+rVV10 single point with band energies (12 atoms, 63 k-points, bands at 2 k-points): 32 s on 4 vCPUs (Intel Xeon).", "BoltzTraP2, band interpolation and Boltzmann transport (12 atoms, 12 bands, 560 irreducible k-points): 26 s on 4 vCPUs (Intel Xeon).", "Together these used 65 vCPU-minutes."]}}